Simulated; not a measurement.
{"formula": "CaAgO2", "space_group": "C2/m", "property": "orbital make-up of the electronic states", "method": {"name": "r²SCAN, with Löwdin's projections of the states", "program": "our DFT code", "known_error": "In our tests on 61 crystals, our DFT code and VASP agreed within 0.05 eV on a centre and 1 point on a share nine times in ten, but another choice of orbitals often changes a share by 10 to 60% of itself, and typically moves a centre by 0.1 eV, or by 0.3 for an early metal's d and 0.7 for a metal's p."}, "notes": ["Our DFT code projects the states on free atoms' orbitals, made orthogonal by Löwdin's method, and our own script averages over energy, so counts and shares are approximate.", "A shell's centre is the mean energy of the middle 80% of its filled states, over all its element's atoms, and its marks are the means around their 10% and 90% points. Its count includes its share of the bonds, so a formally empty shell has one too.", "What a shell has below the lowest energy that is counted, as in the 2s bands of N, O and F, is left out, so its count can be short.", "Energies are from the Fermi level, and states are counted down to −12 eV. A shell may have gaps between its marks, so its centre is a mean and needn't be a level. Weight in a distant band can pull a mark far out, and the centre too.", "Densities of states are of both spins, and are converged to about 5%, except beside narrow peaks and in dips. Those at the Fermi level are averaged over about 0.1 eV, so beside a steep edge they take in its tail.", "The rest of the states lies in shells that aren't named, such as most elements' outer s, or in no orbital, as between the atoms. Most metals' empty p shells aren't projected on, so their neighbours' counts and shares take in part of that weight.", "The empty d shell of Ca is projected on for the shares, and not for the counts.", "The d shell of Ca is wide enough to take in part of the neighbours' states, so its weight at the Fermi level can be too high."], "caution": "The crystal's structure or ground state is in some doubt; see the notes after the results.", "values": {"filled_shells": {"Ag 4d": {"electrons_per_atom": 9.5, "centre_eV": -4.04, "lower_mark_eV": -5.9, "upper_mark_eV": -1.8}, "O 2p": {"electrons_per_atom": 5.2, "centre_eV": -3.19, "lower_mark_eV": -5.7, "upper_mark_eV": -1.6}}, "states_at_the_fermi_level_per_eV_per_atom": 0.025, "mean_states_per_eV_per_atom_in_ranges_from_the_fermi_level": {"−1.5 to 0 eV": 0.21, "−0.3 to 0 eV": 0.068, "0 to 0.3 eV": 0.059, "0 to 1.5 eV": 0.17}, "shares_at_the_fermi_level_percent": {"O 2p": 52, "Ag 4d": 38, "Ca 3d": 2, "the rest": 8}, "states_at_the_fermi_level_per_eV_per_atom_of_its_element": {"Ag 4d": 0.038, "Ca 3d": 0.002, "O 2p": 0.026}}, "structure": {"cell": {"a": 6.818, "b": 9.211, "c": 3.403, "beta": 91.44}, "sites": [["Ag", "2a", 0, 0, 0], ["Ag", "2b", 0, 0.5, 0], ["Ca", "4f", 0.25, 0.25, 0.5], ["O", "4g", 0, 0.2286, 0], ["O", "4i", 0.2499, 0, 0.3636]], "relaxed_in": "r²SCAN", "starting_structure": "a calculated one from the Alexandria database"}, "ground_state": {"method": "r²SCAN", "program": "our DFT code", "energy_above_hull_meV_per_atom": 0, "magnetic_order": "none"}, "notes_on_the_results": {"notes": ["Within 1.5 eV of the Fermi level the density of states, per eV and atom and averaged over about 0.1 eV, is highest (0.70) at the lower end of that range. Within 1.5 eV of the Fermi level it is lowest (0.000) at the upper end of that range.", "The remaining notes are on the crystal's structure and ground state.", "The ground state's bands, in r²SCAN, touch or overlap only slightly, and that functional can close a real gap."]}, "run_times": {"this_property": ["Our DFT code, r²SCAN single point with density of states, 2 runs (8 atoms, 490 k-points, 2,736-point k-mesh for the density of states): 23 to 39 s each on 16 vCPUs (AMD EPYC).", "Of these, the runs added for the analysis of the shells (methods run: r²SCAN) used 10 vCPU-minutes.", "Of these, the runs added for the analysis of the Fermi level (methods run: r²SCAN) used 6.1 vCPU-minutes.", "A calculation may also rest on runs that weren't added for it."]}}